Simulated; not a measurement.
{"molecule": "ZnEt(iBu)", "what": "How ethyl(isobutyl)zinc ionises, takes up an electron and breaks into ions, in the gas", "formula": "C6H14Zn", "ligands": {"Et": "ethyl", "iBu": "isobutyl"}, "about": "Each species is calculated as one molecule in vacuum, in its lowest form found. Molecules are chosen to fill series, and some have never been made.", "series": ["The ions of ZnEtX, in the gas", "Ions by the loss of Et from ZnEtX, in the gas", "Ions by the loss of X from ZnEtX, in the gas"], "method": {"program": "PySCF 2.15.1, with density fitting. Our own code converges most of its orbitals, by direct minimisation, moves the atoms, and does some of its sums in a faster order.", "structures": "Relaxed in ωB97X-D3(BJ) and def2-TZVP (def2-SVP on C and H past 12 atoms), with core potentials beyond Kr, and with diffuse s and p functions for an anion. Differences of its forces gave the harmonic vibrations. Hirshfeld's charges and spins rest on spherical, spin-restricted Hartree–Fock atoms in their ground configurations, with fractional fillings.", "search": "A neutral's shapes, conformers and spins were searched with the learned potential OrbMol-v2, and then with DFT. Each ion was relaxed in its likely spins, first in def2-SVP, from the neutral's structure, from forms that the potential proposed and, with up to 8 atoms, from stretched and bent ones. It's the lowest form that any start reached, even if its bonds changed. Other isomers weren't searched for, and may lie lower.", "energies": "Differences of single points on those structures, with all electrons and scalar relativity (X2C), in x2c-TZVPPall with diffuse s, p and d functions (on H, x2c-TZVPall with a diffuse s). Each electronic state is the lowest found in ωB97X-D3(BJ), and the other methods start from it. Open shells are unrestricted, and so is a singlet where that was found to lower it. The main method is ωB97M-V, whose VV10 term is added after convergence, and B2GP-PLYP is a double hybrid. Each species has the spin that is lowest in ωB97M-V, unless all three other functionals put another lower. PBE0, and r²SCAN more so, tend to spread a hole or an extra electron too widely, which makes such ions too stable. An anion counts only if it holds its electron, in ωB97M-V and at its own structure, since the energy of one that doesn't depends on the basis.", "shared_terms": "Every method's value includes the same spin–orbit shift, from two-component X2C with Boettger's screening, in a split-valence basis, with 30% exact and 70% non-collinear Slater exchange, whose spin part is scaled where a transition metal's spin would otherwise change. In tests that scaling itself lowered a state by up to 0.14 eV (2% of an ionisation energy), and which states had it isn't recorded. The shift can also miss much of a degenerate level's lowering, which matters most in small radicals of heavy metals. Adiabatic values and thresholds are for 0 K, with the same unscaled zero-point energies. Vertical ones have none. An affinity is positive where the anion lies below the neutral.", "neutrals_whose_search_was_refined_in_PBE0-D3(BJ)_in_dft": ["Zn(iBu)", "C2H5", "ZnEt", "iBu"]}, "checks_against_measurements": ["On 58 measured vertical ionisation energies of main-group molecules (all closed-shell, and mostly halides, hydrides and organics), ωB97M-V is off by a mean of 0.14 eV (1.3%), which passes the limit of 3% that was set beforehand, as do its trends. Its mean signed error is -0.7%, and its largest is 0.64 eV. Its differences between related molecules are 8% off, and 123 of the 123 that are clearly not zero have the right sign. The other methods' mean errors are PBE0-D3(BJ) 2.6% on 58, r²SCAN-D4 3.9% on 58, B2GP-PLYP-D3(BJ) 1.5% on 58, CCSD(T) 0.8% on 57.", "On 34 measured adiabatic ionisation energies of main-group molecules (mostly small hydrides, halides and alkyls, and none of Ga, In, Sn or Zn), ωB97M-V is off by a mean of 0.16 eV (1.6%), which passes the limit of 3% that was set beforehand, as do its trends. It had no case like this one, so this counts as unchecked.", "On 16 measured thresholds of dissociative ionisation (of halomethanes, three hydrides and three carbonyls), ωB97M-V is off by a mean of 0.25 eV (2.1%), which passes the limit of 3% that was set beforehand, as do its trends. It had no case like this one, so this counts as unchecked.", "Vertical affinities and the other thresholds have no check of their own."], "check_of_the_search": "120 of these molecules, of up to 25 atoms, were drawn at random and calculated again from other starts, with twice the search. Of 63 main-group ones, 59 kept their ionisation energies and adiabatic affinity within 0.05 eV (about 0.5% of an ionisation energy), and in 1 a value changed by over 0.2 eV or only one search found the ion. Of 57 with a transition metal, 54 kept their ionisation energies and adiabatic affinity within 0.05 eV (about 0.5% of an ionisation energy), and in none a value changed by over 0.2 eV or only one search found the ion.", "check_in_a_second_code": "Psi4 1.11 repeated ωB97M-V's single points for 56 small molecules drawn at random, from its own first guess and with no search for the electronic state. Of 99 adiabatic ionisation energies and affinities, 88 agree within 0.02 eV (about 0.2% of an ionisation energy, or 1% of an affinity), and 9 differ by over 0.1 eV. In 8 of those Psi4's total energies are the higher, as they would be if it stopped in a higher state. The median difference is 0.3 meV. ", "ionisation": {"vertical_ionisation_energy": {"eV": {"ωB97M-V": 8.6, "PBE0-D3(BJ)": 8.3, "r²SCAN-D4": 8.17, "B2GP-PLYP-D3(BJ)": 8.48}, "agreement": "They agree on its sign, and span 0.43 eV (5% of ωB97M-V's).", "of_which_eV": {"spin–orbit": 0.0}}, "adiabatic_ionisation_energy": {"eV": {"ωB97M-V": 8.08, "PBE0-D3(BJ)": 7.79, "r²SCAN-D4": 7.7, "B2GP-PLYP-D3(BJ)": 7.97}, "agreement": "They agree on its sign, and span 0.38 eV (5% of ωB97M-V's).", "of_which_eV": {"zero-point": -0.07, "spin–orbit": 0.0}}, "the_ion's_relaxation_from_the_neutral's_structure_in_ωB97M-V_eV": -0.45, "the_orbital_that_is_emptied_in_ωB97M-V": {"percent_on": {"C 2p": 79, "H 1s": 11, "C 2s": 5, "beyond the free atoms' filled and partly filled shells": 4}, "rms_radius_Å": 2.3, "without_that_electron_it_is_a": "doublet"}}, "attachment": {"notes": ["At the neutral's structure, ZnEt(iBu)⁻ isn't bound in these calculations, so no vertical affinity is given.", "The lowest form found of ZnEt(iBu)⁻ doesn't hold its electron in ωB97M-V."]}, "breaking": {"a_threshold_is": "The least energy that an electron has to bring, for two parts at rest in their lowest forms. An ion can appear later than that, since no barrier or rate of breaking is calculated, and attachment happens only at the molecule's resonances, which aren't calculated either. A negative threshold means that the step gives out energy. To break a bond into neutrals or an ion pair, an electron usually has to excite the molecule first, which can take several eV more than the energy given. Only the breaks that are listed were calculated, and another, such as one within a ligand or the loss of H2 or HX, may need less.", "breaks": [{"parts": [{"species": "Zn(iBu)", "name": "isobutylzinc", "spins": {"Zn(iBu)": "doublet", "Zn(iBu)⁺": "singlet", "Zn(iBu)⁻": "singlet"}, "in_ωB97M-V_eV": {"adiabatic ionisation energy": 6.74, "adiabatic electron affinity": 0.79}}, {"species": "C2H5", "name": "ethyl radical", "spins": {"C2H5": "doublet", "C2H5⁺": "singlet", "C2H5⁻": "singlet"}, "in_ωB97M-V_eV": {"adiabatic ionisation energy": 7.99, "adiabatic electron affinity": -0.24}}], "thresholds": [{"bond dissociation energy at 0 K": "ZnEt(iBu) → Zn(iBu) + C2H5", "eV": {"ωB97M-V": 2.85, "PBE0-D3(BJ)": 2.69, "r²SCAN-D4": 2.59, "B2GP-PLYP-D3(BJ)": 2.77}, "agreement": "They agree on its sign, and span 0.26 eV (9% of ωB97M-V's).", "of_which_eV": {"zero-point": -0.16, "spin–orbit": 0.0}}, {"dissociative ionisation": "e⁻ + ZnEt(iBu) → Zn(iBu)⁺ + C2H5 + 2 e⁻", "eV": {"ωB97M-V": 9.59, "PBE0-D3(BJ)": 9.42, "r²SCAN-D4": 9.41, "B2GP-PLYP-D3(BJ)": 9.46}, "agreement": "They agree on its sign, and span 0.18 eV (2% of ωB97M-V's).", "of_which_eV": {"zero-point": -0.15, "spin–orbit": 0.0}, "dissociation_energy_of_ZnEt(iBu)⁺_into_these_in_ωB97M-V_eV": 1.51}, {"dissociative ionisation": "e⁻ + ZnEt(iBu) → Zn(iBu) + C2H5⁺ + 2 e⁻", "eV": {"ωB97M-V": 10.84, "PBE0-D3(BJ)": 10.86, "r²SCAN-D4": 10.87, "B2GP-PLYP-D3(BJ)": 10.86}, "agreement": "They agree on its sign, and span 0.03 eV (0% of ωB97M-V's).", "of_which_eV": {"zero-point": -0.12, "spin–orbit": 0.0}, "dissociation_energy_of_ZnEt(iBu)⁺_into_these_in_ωB97M-V_eV": 2.76}, {"dissociative attachment": "e⁻ + ZnEt(iBu) → Zn(iBu)⁻ + C2H5", "eV": {"ωB97M-V": 2.06, "PBE0-D3(BJ)": 1.99, "r²SCAN-D4": 1.9, "B2GP-PLYP-D3(BJ)": 2.04}, "agreement": "They agree on its sign, and span 0.16 eV (8% of ωB97M-V's).", "of_which_eV": {"zero-point": -0.21, "spin–orbit": 0.0}}, {"dissociative attachment": "e⁻ + ZnEt(iBu) → Zn(iBu) + C2H5⁻", "eV": {"ωB97M-V": 3.09, "PBE0-D3(BJ)": 3.08, "r²SCAN-D4": 3.03, "B2GP-PLYP-D3(BJ)": 3.11}, "agreement": "They agree on its sign, and span 0.08 eV (3% of ωB97M-V's).", "of_which_eV": {"zero-point": -0.2, "spin–orbit": 0.0}}, {"ion pair": "e⁻ + ZnEt(iBu) → Zn(iBu)⁺ + C2H5⁻ + e⁻", "eV": {"ωB97M-V": 9.83, "PBE0-D3(BJ)": 9.81, "r²SCAN-D4": 9.85, "B2GP-PLYP-D3(BJ)": 9.8}, "agreement": "They agree on its sign, and span 0.05 eV (1% of ωB97M-V's).", "of_which_eV": {"zero-point": -0.19, "spin–orbit": 0.0}}]}, {"parts": [{"species": "ZnEt", "name": "ethylzinc", "spins": {"ZnEt": "doublet", "ZnEt⁺": "singlet", "ZnEt⁻": "singlet"}, "in_ωB97M-V_eV": {"adiabatic ionisation energy": 6.98, "adiabatic electron affinity": 0.78}}, {"species": "iBu", "name": "isobutyl radical", "spins": {"iBu": "doublet", "iBu⁺": "singlet", "iBu⁻": "singlet"}, "in_ωB97M-V_eV": {"adiabatic ionisation energy, to iBu⁺ (rearranged)": 6.35, "adiabatic electron affinity": 0.07}, "notes": ["iBu⁺ has 1 stretched or broken C–H bond (2.02 Å) and 1 new C–H contact at a bonding distance (1.12 Å)."]}], "thresholds": [{"bond dissociation energy at 0 K": "ZnEt(iBu) → ZnEt + iBu", "eV": {"ωB97M-V": 2.95, "PBE0-D3(BJ)": 2.78, "r²SCAN-D4": 2.69, "B2GP-PLYP-D3(BJ)": 2.88}, "agreement": "They agree on its sign, and span 0.26 eV (9% of ωB97M-V's).", "of_which_eV": {"zero-point": -0.15, "spin–orbit": 0.0}}, {"dissociative ionisation": "e⁻ + ZnEt(iBu) → ZnEt⁺ + iBu + 2 e⁻", "eV": {"ωB97M-V": 9.92, "PBE0-D3(BJ)": 9.77, "r²SCAN-D4": 9.79, "B2GP-PLYP-D3(BJ)": 9.81}, "agreement": "They agree on its sign, and span 0.15 eV (2% of ωB97M-V's).", "of_which_eV": {"zero-point": -0.11, "spin–orbit": 0.0}, "dissociation_energy_of_ZnEt(iBu)⁺_into_these_in_ωB97M-V_eV": 1.84}, {"dissociative ionisation": "e⁻ + ZnEt(iBu) → ZnEt + iBu⁺ (rearranged) + 2 e⁻", "eV": {"ωB97M-V": 9.3, "PBE0-D3(BJ)": 9.22, "r²SCAN-D4": 9.16, "B2GP-PLYP-D3(BJ)": 9.34}, "agreement": "They agree on its sign, and span 0.18 eV (2% of ωB97M-V's).", "of_which_eV": {"zero-point": -0.14, "spin–orbit": 0.0}, "dissociation_energy_of_ZnEt(iBu)⁺_into_these_in_ωB97M-V_eV": 1.22}, {"dissociative attachment": "e⁻ + ZnEt(iBu) → ZnEt⁻ + iBu", "eV": {"ωB97M-V": 2.17, "PBE0-D3(BJ)": 2.08, "r²SCAN-D4": 2.01, "B2GP-PLYP-D3(BJ)": 2.16}, "agreement": "They agree on its sign, and span 0.16 eV (7% of ωB97M-V's).", "of_which_eV": {"zero-point": -0.2, "spin–orbit": 0.0}}, {"dissociative attachment": "e⁻ + ZnEt(iBu) → ZnEt + iBu⁻", "eV": {"ωB97M-V": 2.88, "PBE0-D3(BJ)": 2.85, "r²SCAN-D4": 2.78, "B2GP-PLYP-D3(BJ)": 2.89}, "agreement": "They agree on its sign, and span 0.11 eV (4% of ωB97M-V's).", "of_which_eV": {"zero-point": -0.19, "spin–orbit": 0.0}}, {"ion pair": "e⁻ + ZnEt(iBu) → ZnEt⁻ + iBu⁺ (rearranged) + e⁻", "eV": {"ωB97M-V": 8.52, "PBE0-D3(BJ)": 8.52, "r²SCAN-D4": 8.48, "B2GP-PLYP-D3(BJ)": 8.62}, "agreement": "They agree on its sign, and span 0.14 eV (2% of ωB97M-V's).", "of_which_eV": {"zero-point": -0.19, "spin–orbit": 0.0}}]}], "notes": ["In ωB97M-V the lowest dissociative ionisation here is e⁻ + ZnEt(iBu) → ZnEt + iBu⁺ (rearranged) + 2 e⁻, at 9.30 eV. It's the lowest in the other methods too.", "Of the thresholds given, the lowest whose ion keeps its own bonds is e⁻ + ZnEt(iBu) → Zn(iBu)⁺ + C2H5 + 2 e⁻, at 9.59 eV.", "In ωB97M-V the lowest dissociative attachment here is e⁻ + ZnEt(iBu) → Zn(iBu)⁻ + C2H5, at 2.06 eV. It's the lowest in the other methods too."]}, "structures": [{"species": "ZnEt(iBu)", "spin": "singlet", "starts_relaxed": {"by the learned potential": 32, "by DFT": 3}, "in_ωB97X-D3(BJ)": {"parts": [{"part": "Zn", "count": 1, "Hirshfeld_charge_e": 0.47}, {"part": "Et", "count": 1, "distances_Å": {"Zn–C": 1.955}, "Hirshfeld_charge_e": -0.25}, {"part": "iBu", "count": 1, "distances_Å": {"Zn–C": 1.957}, "Hirshfeld_charge_e": -0.22}], "angles_degrees": {"C–Zn–C": [178]}, "zero_point_energy_eV": 5.071, "atoms_Å": "Zn 0.000 0.000 0.000; C -1.905 -1.501 1.647; C -1.359 -0.084 1.402; H -2.370 -1.925 0.740; H -2.674 -1.525 2.440; H -1.109 -2.201 1.952; H -2.189 0.597 1.138; H -0.936 0.321 2.340; C 0.076 -1.626 -2.870; C 1.404 -1.330 -2.168; C 1.782 -2.478 -1.227; C 1.350 0.012 -1.417; H -0.741 -1.744 -2.132; H 0.123 -2.558 -3.457; H -0.208 -0.808 -3.552; H 2.185 -1.274 -2.950; H 1.880 -3.434 -1.766; H 2.735 -2.277 -0.713; H 1.007 -2.619 -0.449; H 1.138 0.833 -2.126; H 2.340 0.239 -0.981"}}, {"species": "ZnEt(iBu)⁺", "spin": "doublet", "⟨S²⟩_in_ωB97M-V": 0.78, "starts_relaxed": {"by the learned potential": 26, "by DFT": 3}, "in_ωB97X-D3(BJ)": {"parts": [{"part": "Zn", "count": 1, "Hirshfeld_charge_e": 0.56, "Hirshfeld_spin": 0.04}, {"part": "Et", "count": 1, "distances_Å": {"Zn–C": 2.058}, "Hirshfeld_charge_e": 0.19, "Hirshfeld_spin": 0.48}, {"part": "iBu", "count": 1, "distances_Å": {"Zn–C": 2.058}, "Hirshfeld_charge_e": 0.25, "Hirshfeld_spin": 0.48}], "angles_degrees": {"C–Zn–C": [177]}, "zero_point_energy_eV": 4.999, "atoms_Å": "Zn 0.000 0.000 0.000; C -1.961 -1.568 1.531; C -1.422 -0.162 1.479; H -2.469 -1.868 0.603; H -2.720 -1.605 2.337; H -1.192 -2.313 1.786; H -2.130 0.615 1.150; H -0.832 0.162 2.350; C -0.062 -1.622 -2.727; C 1.304 -1.344 -2.097; C 1.717 -2.431 -1.103; C 1.398 0.043 -1.510; H -0.849 -1.681 -1.948; H -0.066 -2.588 -3.253; H -0.352 -0.841 -3.446; H 2.058 -1.327 -2.916; H 1.758 -3.416 -1.589; H 2.703 -2.228 -0.657; H 0.978 -2.512 -0.280; H 1.043 0.873 -2.140; H 2.325 0.290 -0.970"}}], "run_times": ["search over shapes, conformers and spins, with the learned potential OrbMol-v2 (21 atoms): 48 s on 4 vCPUs (AMD EPYC).", "ωB97X-D3(BJ) relaxations of a neutral species, with its vibrations, and its single points in four functionals and with spin–orbit coupling, and its ions at that structure, its Hartree–Fock orbitals and its dipole in small fields, in PySCF (21 atoms): 693 s on 8 vCPUs (AMD EPYC).", "search over the ions' shapes, conformers and spins, with the learned potential OrbMol-v2, 5 runs (7 to 21 atoms): 18 to 224 s each on 4 vCPUs (AMD EPYC).", "ωB97X-D3(BJ) relaxations of a cation, with its vibrations, and its single points in four functionals and with spin–orbit coupling, in PySCF (21 atoms): 1,046 s on 8 vCPUs (AMD EPYC).", "ωB97X-D3(BJ) relaxations of an anion, in PySCF (21 atoms): 1,097 s on 8 vCPUs (AMD EPYC).", "ωB97X-D3(BJ) relaxations of a neutral species, with its vibrations, and its single points in four functionals and with spin–orbit coupling, and its ions at that structure, its Hartree–Fock orbitals and its dipole in small fields, in PySCF, 4 runs (7 to 14 atoms): 108 to 1,125 s each on 4 vCPUs (AMD EPYC).", "ωB97X-D3(BJ) relaxations of a cation, with its vibrations, and its single points in four functionals and with spin–orbit coupling, in PySCF, 4 runs (7 to 14 atoms): 83 to 381 s each on 4 vCPUs (AMD EPYC).", "ωB97X-D3(BJ) relaxations of an anion, with its vibrations, and its single points in four functionals and with spin–orbit coupling, in PySCF, 4 runs (7 to 14 atoms): 101 to 957 s each on 4 vCPUs (AMD EPYC, Intel Xeon)."]}